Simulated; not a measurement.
{"formula": "AuIn2Se", "space_group": "Cmc2_1", "property": "band gap", "method": {"name": "HSE06, without phonons or spin–orbit coupling, but for the values that name the coupling", "program": "dft", "known_error": "In our tests HSE06 closed several narrow gaps, of up to 0.3 eV, and an optical one of 0.75 eV. A zero can also be false where the real crystal has a lower symmetry."}, "notes": ["The calculation keeps the crystal's symmetry, so it could miss a gap that needs orbitals or charges to order, or atoms to pair."], "values": {"band_gap_eV": 0.0, "band_gap_with_spin_orbit_eV": 0.0}, "structure": {"cell": {"a": 4.131, "b": 18.036, "c": 5.512}, "sites": [["Au", "4a", 0, 0.0234, 0], ["In", "4a", 0, 0.1633, 0.1639], ["In", "4a", 0, 0.4385, 0.2003], ["Se", "4a", 0, 0.3059, 0.978]], "relaxed_in": "r²SCAN+rVV10", "starting_structure": "a calculated one from the Alexandria database"}, "ground_state": {"method": "r²SCAN+rVV10", "program": "dft", "energy_above_hull_meV_per_atom": 53, "band_gap_eV": 0.0, "band_gap_with_spin_orbit_eV": 0.0, "magnetic_order": "none"}, "notes_on_the_results": {"notes": ["When HSE06 is made self-consistent with spin–orbit coupling, there is still no gap."]}, "run_times": {"this_property": ["HSE06 single point with band energies (8 atoms, 100 k-points, bands at 8 k-points): 24 s on 16 vCPUs (AMD EPYC).", "r²SCAN+SOC single point with band energies (8 atoms, 120 k-points, with a search for the band edges over many further k-points): 46 s on 16 vCPUs (Intel Xeon).", "HSE06+SOC single point with band energies (8 atoms, 100 k-points, bands at 5 k-points): 6.3 min on 32 vCPUs (Intel Xeon).", "r²SCAN single point, 2 runs (8 atoms): 12 s (48 k-points) and 59 s (450 k-points) on 4 vCPUs (Intel Xeon).", "r²SCAN single point with band energies (8 atoms, 240 k-points, bands at 186 k-points): 17 s on 16 vCPUs (AMD EPYC).", "Together these used 3.8 vCPU-hours."]}}